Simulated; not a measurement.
{"molecule": "Mo(NtBu)Me2", "what": "How (tert-butylimido)dimethylmolybdenum ionises, takes up an electron and breaks into ions, in the gas", "formula": "C6H15MoN", "ligands": {"NtBu": "tert-butylimido", "Me": "methyl"}, "about": "Each species is calculated as one molecule in vacuum, in its lowest form found. Molecules are chosen to fill series, and some have never been made.", "series": ["The ions of Mo(NtBu)X2, in the gas", "The ions of Mo(NtBu)ₙMe2, in the gas", "The ions of Mo(NtBu)Meₙ, in the gas", "Ions by the loss of NtBu from Mo(NtBu)X2, in the gas", "Ions by the loss of NtBu from Mo(NtBu)Meₙ, in the gas", "Ions by the loss of X from Mo(NtBu)X2, in the gas", "Ions by the loss of Me from Mo(NtBu)ₙMe2, in the gas"], "method": {"program": "PySCF 2.15.1, with density fitting. Our own code converges most of its orbitals, by direct minimisation, moves the atoms, and does some of its sums in a faster order.", "structures": "Relaxed in ωB97X-D3(BJ) and def2-TZVP (def2-SVP on C and H past 12 atoms), with core potentials beyond Kr, and with diffuse s and p functions for an anion. Differences of its forces gave the harmonic vibrations. Hirshfeld's charges and spins rest on spherical, spin-restricted Hartree–Fock atoms in their ground configurations, with fractional fillings.", "search": "A neutral's shapes, conformers and spins were searched with the learned potential OrbMol-v2, and then with DFT. Each ion was relaxed in its likely spins, first in def2-SVP, from the neutral's structure, from forms that the potential proposed and, with up to 8 atoms, from stretched and bent ones. It's the lowest form that any start reached, even if its bonds changed. Other isomers weren't searched for, and may lie lower.", "energies": "Differences of single points on those structures, with all electrons and scalar relativity (X2C), in x2c-TZVPPall with diffuse s, p and d functions (on H, x2c-TZVPall with a diffuse s). Each electronic state is the lowest found in ωB97X-D3(BJ), and the other methods start from it. Open shells are unrestricted, and so is a singlet where that was found to lower it. The main method is ωB97M-V, whose VV10 term is added after convergence, and B2GP-PLYP is a double hybrid. Each species has the spin that is lowest in ωB97M-V, unless all three other functionals put another lower. PBE0, and r²SCAN more so, tend to spread a hole or an extra electron too widely, which makes such ions too stable. An anion counts only if it holds its electron, in ωB97M-V and at its own structure, since the energy of one that doesn't depends on the basis.", "shared_terms": "Every method's value includes the same spin–orbit shift, from two-component X2C with Boettger's screening, in a split-valence basis, with 30% exact and 70% non-collinear Slater exchange, whose spin part is scaled where a transition metal's spin would otherwise change. In tests that scaling itself lowered a state by up to 0.14 eV (2% of an ionisation energy), and which states had it isn't recorded. The shift can also miss much of a degenerate level's lowering, which matters most in small radicals of heavy metals. Adiabatic values and thresholds are for 0 K, with the same unscaled zero-point energies. Vertical ones have none. An affinity is positive where the anion lies below the neutral.", "neutrals_whose_search_was_refined_in_PBE0-D3(BJ)_in_dft": ["CH3"]}, "checks_against_measurements": ["On 24 measured vertical ionisation energies of transition metals' compounds (d⁰ and d¹⁰ halides and oxides, metallocenes and two carbonyls), ωB97M-V is off by a mean of 0.22 eV (2.3%), which passes the limit of 5% that was set beforehand, as do its trends. It had no case like this one, so this counts as unchecked.", "On 23 measured adiabatic ionisation energies of transition metals' compounds (small oxides, carbonyls, Cp compounds and three monofluorides), ωB97M-V is off by a mean of 0.22 eV (2.9%), which passes the limit of 5% that was set beforehand, as do its trends. It had no case like this one, so this counts as unchecked.", "On 36 measured adiabatic electron affinities of transition metals' compounds (mostly oxides and carbonyls, with only two halides), ωB97M-V is off by a mean of 0.20 eV (9.8%), which passes the limit of 12% that was set beforehand, as do its trends. It had no case like this one, so this counts as unchecked.", "On 14 measured vertical detachment energies (two thirds of them of metal halides' closed-shell anions), ωB97M-V is off by a mean of 0.13 eV (2.7%), but that is too few to judge. It gave no value for 1 more. Its mean signed error is -2.0%, and its largest is 0.22 eV. Its differences between related molecules are 17% off, and 5 of the 5 that are clearly not zero have the right sign. The other methods' mean errors are PBE0-D3(BJ) 11.1% on 14, r²SCAN-D4 15.0% on 14, B2GP-PLYP-D3(BJ) 5.4% on 14, CCSD(T) 1.2% on 14.", "On 16 measured thresholds of dissociative ionisation (of halomethanes, three hydrides and three carbonyls), ωB97M-V is off by a mean of 0.25 eV (2.1%), which passes the limit of 3% that was set beforehand, as do its trends. It had no case like this one, so this counts as unchecked.", "Vertical affinities and the other thresholds have no check of their own."], "check_of_the_search": "120 of these molecules, of up to 25 atoms, were drawn at random and calculated again from other starts, with twice the search. Of 63 main-group ones, 59 kept their ionisation energies and adiabatic affinity within 0.05 eV (about 0.5% of an ionisation energy), and in 1 a value changed by over 0.2 eV or only one search found the ion. Of 57 with a transition metal, 54 kept their ionisation energies and adiabatic affinity within 0.05 eV (about 0.5% of an ionisation energy), and in none a value changed by over 0.2 eV or only one search found the ion.", "check_in_a_second_code": "Psi4 1.11 repeated ωB97M-V's single points for 56 small molecules drawn at random, from its own first guess and with no search for the electronic state. Of 99 adiabatic ionisation energies and affinities, 88 agree within 0.02 eV (about 0.2% of an ionisation energy, or 1% of an affinity), and 9 differ by over 0.1 eV. In 8 of those Psi4's total energies are the higher, as they would be if it stopped in a higher state. The median difference is 0.3 meV. ", "doubts": ["Some of these results are doubtful; see the notes after them."], "ionisation": {"vertical_ionisation_energy": {"eV": {"ωB97M-V": 7.67, "PBE0-D3(BJ)": 7.62, "r²SCAN-D4": 7.49, "B2GP-PLYP-D3(BJ)": 7.77}, "agreement": "They agree on its sign, and span 0.28 eV (4% of ωB97M-V's).", "of_which_eV": {"spin–orbit": -0.01}}, "adiabatic_ionisation_energy": {"eV": {"ωB97M-V": 6.39, "PBE0-D3(BJ)": 6.26, "r²SCAN-D4": 6.14, "B2GP-PLYP-D3(BJ)": 6.1}, "agreement": "They agree on its sign, and span 0.29 eV (5% of ωB97M-V's).", "of_which_eV": {"zero-point": 0.06, "spin–orbit": 0.0}}, "the_ion's_relaxation_from_the_neutral's_structure_in_ωB97M-V_eV": -1.35, "the_orbital_that_is_emptied_in_ωB97M-V": {"percent_on": {"Mo 4d": 66, "Mo 5s": 20, "C 2p": 9}, "rms_radius_Å": 1.5, "without_that_electron_it_is_a": "doublet"}}, "attachment": {"vertical_electron_affinity": {"eV": {"ωB97M-V": 0.69, "PBE0-D3(BJ)": 0.52, "r²SCAN-D4": 0.55, "B2GP-PLYP-D3(BJ)": 0.76}, "agreement": "They agree on its sign, and span 0.24 eV (35% of ωB97M-V's).", "of_which_eV": {"spin–orbit": 0.0}}, "adiabatic_electron_affinity": {"eV": {"ωB97M-V": 0.81, "PBE0-D3(BJ)": 0.61, "r²SCAN-D4": 0.64, "B2GP-PLYP-D3(BJ)": 0.83}, "agreement": "They agree on its sign, and span 0.22 eV (27% of ωB97M-V's).", "of_which_eV": {"zero-point": 0.07, "spin–orbit": 0.0}}, "anion's_vertical_detachment_energy": {"eV": {"ωB97M-V": 0.78, "PBE0-D3(BJ)": 0.59, "r²SCAN-D4": 0.62, "B2GP-PLYP-D3(BJ)": 0.84}, "agreement": "They agree on its sign, and span 0.25 eV (32% of ωB97M-V's).", "of_which_eV": {"spin–orbit": 0.0}}, "the_ion's_relaxation_from_the_neutral's_structure_in_ωB97M-V_eV": -0.04, "the_extra_electron's_orbital_in_the_relaxed_anion_in_ωB97M-V": {"percent_on": {"Mo 4d": 67, "Mo 5s": 29}, "rms_radius_Å": 1.8, "without_that_electron_it_is_a": "triplet"}}, "breaking": {"a_threshold_is": "The least energy that an electron has to bring, for two parts at rest in their lowest forms. An ion can appear later than that, since no barrier or rate of breaking is calculated, and attachment happens only at the molecule's resonances, which aren't calculated either. A negative threshold means that the step gives out energy. To break a bond into neutrals or an ion pair, an electron usually has to excite the molecule first, which can take several eV more than the energy given. Only the breaks that are listed were calculated, and another, such as one within a ligand or the loss of H2 or HX, may need less.", "breaks": [{"parts": [{"species": "MoMe2", "name": "dimethylmolybdenum", "spins": {"MoMe2": "quintet", "MoMe2⁺": "quartet", "MoMe2⁻": "sextet"}, "in_ωB97M-V_eV": {"adiabatic ionisation energy": 7.31, "adiabatic electron affinity": 0.53}}, {"species": "NtBu", "name": "tert-butylnitrene", "spins": {"NtBu": "triplet", "NtBu⁺": "doublet", "NtBu⁻": "doublet"}, "in_ωB97M-V_eV": {"adiabatic ionisation energy, to NtBu⁺ (rearranged)": 6.0, "adiabatic electron affinity": 0.28}, "notes": ["NtBu⁺ has 1 stretched or broken C–C bond (2.60 Å) and 1 new C–N contact at a bonding distance (1.42 Å)."]}], "thresholds": [{"bond dissociation energy at 0 K": "Mo(NtBu)Me2 → MoMe2 + NtBu", "eV": {"ωB97M-V": 4.42, "PBE0-D3(BJ)": 4.32, "r²SCAN-D4": 4.34, "B2GP-PLYP-D3(BJ)": 4.8}, "agreement": "They agree on its sign, and span 0.48 eV (11% of ωB97M-V's).", "of_which_eV": {"zero-point": -0.1, "spin–orbit": 0.0}}, {"dissociative ionisation": "e⁻ + Mo(NtBu)Me2 → MoMe2⁺ + NtBu + 2 e⁻", "eV": {"ωB97M-V": 11.73, "PBE0-D3(BJ)": 11.72, "r²SCAN-D4": 11.87, "B2GP-PLYP-D3(BJ)": 12.18}, "agreement": "They agree on its sign, and span 0.46 eV (4% of ωB97M-V's).", "of_which_eV": {"zero-point": -0.1, "spin–orbit": -0.01}, "dissociation_energy_of_Mo(NtBu)Me2⁺_into_these_in_ωB97M-V_eV": 5.34}, {"dissociative ionisation": "e⁻ + Mo(NtBu)Me2 → MoMe2 + NtBu⁺ (rearranged) + 2 e⁻", "eV": {"ωB97M-V": 10.43, "PBE0-D3(BJ)": 10.24, "r²SCAN-D4": 10.24, "B2GP-PLYP-D3(BJ)": 10.81}, "agreement": "They agree on its sign, and span 0.57 eV (5% of ωB97M-V's).", "of_which_eV": {"zero-point": -0.1, "spin–orbit": 0.0}, "dissociation_energy_of_Mo(NtBu)Me2⁺_into_these_in_ωB97M-V_eV": 4.03}, {"dissociative attachment": "e⁻ + Mo(NtBu)Me2 → MoMe2⁻ + NtBu", "eV": {"ωB97M-V": 3.89, "PBE0-D3(BJ)": 3.85, "r²SCAN-D4": 3.98, "B2GP-PLYP-D3(BJ)": 4.32}, "agreement": "They agree on its sign, and span 0.47 eV (12% of ωB97M-V's).", "of_which_eV": {"zero-point": -0.19, "spin–orbit": 0.0}, "dissociation_energy_of_Mo(NtBu)Me2⁻_into_these_in_ωB97M-V_eV": 4.7}, {"dissociative attachment": "e⁻ + Mo(NtBu)Me2 → MoMe2 + NtBu⁻", "eV": {"ωB97M-V": 4.14, "PBE0-D3(BJ)": 4.12, "r²SCAN-D4": 4.05, "B2GP-PLYP-D3(BJ)": 4.56}, "agreement": "They agree on its sign, and span 0.51 eV (12% of ωB97M-V's).", "of_which_eV": {"zero-point": -0.18, "spin–orbit": 0.0}, "dissociation_energy_of_Mo(NtBu)Me2⁻_into_these_in_ωB97M-V_eV": 4.95}, {"ion pair": "e⁻ + Mo(NtBu)Me2 → MoMe2⁻ + NtBu⁺ (rearranged) + e⁻", "eV": {"ωB97M-V": 9.89, "PBE0-D3(BJ)": 9.77, "r²SCAN-D4": 9.88, "B2GP-PLYP-D3(BJ)": 10.33}, "agreement": "They agree on its sign, and span 0.56 eV (6% of ωB97M-V's).", "of_which_eV": {"zero-point": -0.19, "spin–orbit": 0.0}}]}, {"parts": [{"species": "Mo(NtBu)Me", "name": "(tert-butylimido)(methyl)molybdenum", "spins": {"Mo(NtBu)Me": "quartet", "Mo(NtBu)Me⁺": "triplet", "Mo(NtBu)Me⁻": "triplet"}, "in_ωB97M-V_eV": {"adiabatic ionisation energy": 6.38, "adiabatic electron affinity": 0.94}}, {"species": "CH3", "name": "methyl radical", "spins": {"CH3": "doublet", "CH3⁺": "singlet", "CH3⁻": "singlet"}, "in_ωB97M-V_eV": {"adiabatic ionisation energy": 9.74, "adiabatic electron affinity": 0.05}}], "thresholds": [{"bond dissociation energy at 0 K": "Mo(NtBu)Me2 → Mo(NtBu)Me + CH3", "eV": {"ωB97M-V": 2.66, "PBE0-D3(BJ)": 2.59, "r²SCAN-D4": 2.49, "B2GP-PLYP-D3(BJ)": 2.67}, "agreement": "They agree on its sign, and span 0.18 eV (7% of ωB97M-V's).", "of_which_eV": {"zero-point": -0.14, "spin–orbit": 0.0}}, {"dissociative ionisation": "e⁻ + Mo(NtBu)Me2 → Mo(NtBu)Me⁺ + CH3 + 2 e⁻", "eV": {"ωB97M-V": 9.04, "PBE0-D3(BJ)": 8.91, "r²SCAN-D4": 8.78, "B2GP-PLYP-D3(BJ)": 8.95}, "agreement": "They agree on its sign, and span 0.26 eV (3% of ωB97M-V's).", "of_which_eV": {"zero-point": -0.1, "spin–orbit": 0.01}, "dissociation_energy_of_Mo(NtBu)Me2⁺_into_these_in_ωB97M-V_eV": 2.65}, {"dissociative ionisation": "e⁻ + Mo(NtBu)Me2 → Mo(NtBu)Me + CH3⁺ + 2 e⁻", "eV": {"ωB97M-V": 12.4, "PBE0-D3(BJ)": 12.58, "r²SCAN-D4": 12.64, "B2GP-PLYP-D3(BJ)": 12.44}, "agreement": "They agree on its sign, and span 0.24 eV (2% of ωB97M-V's).", "of_which_eV": {"zero-point": -0.1, "spin–orbit": 0.0}, "dissociation_energy_of_Mo(NtBu)Me2⁺_into_these_in_ωB97M-V_eV": 6.01}, {"dissociative attachment": "e⁻ + Mo(NtBu)Me2 → Mo(NtBu)Me⁻ + CH3", "eV": {"ωB97M-V": 1.72, "PBE0-D3(BJ)": 1.94, "r²SCAN-D4": 1.89, "B2GP-PLYP-D3(BJ)": 1.81}, "agreement": "They agree on its sign, and span 0.22 eV (13% of ωB97M-V's).", "of_which_eV": {"zero-point": -0.18, "spin–orbit": 0.0}, "dissociation_energy_of_Mo(NtBu)Me2⁻_into_these_in_ωB97M-V_eV": 2.53}, {"dissociative attachment": "e⁻ + Mo(NtBu)Me2 → Mo(NtBu)Me + CH3⁻", "eV": {"ωB97M-V": 2.61, "PBE0-D3(BJ)": 2.66, "r²SCAN-D4": 2.62, "B2GP-PLYP-D3(BJ)": 2.72}, "agreement": "They agree on its sign, and span 0.11 eV (4% of ωB97M-V's).", "of_which_eV": {"zero-point": -0.17, "spin–orbit": 0.0}, "dissociation_energy_of_Mo(NtBu)Me2⁻_into_these_in_ωB97M-V_eV": 3.42}, {"ion pair": "e⁻ + Mo(NtBu)Me2 → Mo(NtBu)Me⁺ + CH3⁻ + e⁻", "eV": {"ωB97M-V": 8.99, "PBE0-D3(BJ)": 8.98, "r²SCAN-D4": 8.91, "B2GP-PLYP-D3(BJ)": 9.0}, "agreement": "They agree on its sign, and span 0.09 eV (1% of ωB97M-V's).", "of_which_eV": {"zero-point": -0.13, "spin–orbit": 0.01}}]}], "notes": ["In ωB97M-V the lowest dissociative ionisation here is e⁻ + Mo(NtBu)Me2 → Mo(NtBu)Me⁺ + CH3 + 2 e⁻, at 9.04 eV. It's the lowest in the other methods too.", "In ωB97M-V the lowest dissociative attachment here is e⁻ + Mo(NtBu)Me2 → Mo(NtBu)Me⁻ + CH3, at 1.72 eV. It's the lowest in the other methods too."]}, "structures": [{"species": "Mo(NtBu)Me2", "spin": "triplet", "⟨S²⟩_in_ωB97M-V": 2.03, "spins_relaxed": ["singlet", "triplet"], "electronic_energies_of_other_low_spins_over_this_one_eV": {"singlet": {"ωB97M-V": 0.26, "PBE0-D3(BJ)": 0.35, "r²SCAN-D4": 0.27, "B2GP-PLYP-D3(BJ)": 0.16, "note": "This is a mixture of spins (⟨S²⟩ is 0.40 in ωB97M-V), so the pure singlet's gap may differ much."}}, "starts_relaxed": {"by the learned potential": 66, "by DFT": 4}, "in_ωB97X-D3(BJ)": {"parts": [{"part": "Mo", "count": 1, "Hirshfeld_charge_e": 0.63, "Hirshfeld_spin": 1.97}, {"part": "NtBu", "count": 1, "distances_Å": {"Mo–N": 1.708}, "Hirshfeld_charge_e": -0.19, "Hirshfeld_spin": -0.08}, {"part": "Me", "count": 1, "distances_Å": {"Mo–C": 2.154}, "Hirshfeld_charge_e": -0.24, "Hirshfeld_spin": 0.06}, {"part": "Me", "count": 1, "distances_Å": {"Mo–C": 2.125}, "Hirshfeld_charge_e": -0.2, "Hirshfeld_spin": 0.05}], "angles_degrees": {"C–Mo–C": [122], "C–Mo–N": [113, 125]}, "zero_point_energy_eV": 5.328, "atoms_Å": "Mo 0.000 0.000 0.000; C 2.296 0.992 -3.037; C 1.311 1.793 -2.175; C 1.979 3.064 -1.635; C 0.052 2.144 -2.980; N 0.951 0.964 -1.041; H 1.824 0.066 -3.402; H 3.186 0.719 -2.451; H 2.615 1.587 -3.907; H 1.282 3.618 -0.987; H 2.282 3.721 -2.465; H 2.870 2.807 -1.044; H -0.436 1.228 -3.347; H 0.304 2.777 -3.846; H -0.666 2.689 -2.348; C -2.078 -0.470 -0.319; H -2.462 -0.011 -1.248; H -2.713 -0.106 0.511; H -2.243 -1.562 -0.403; C 1.083 -0.707 1.687; H 0.358 -1.305 2.277; H 1.930 -1.366 1.429; H 1.464 0.097 2.339"}}, {"species": "Mo(NtBu)Me2⁺", "spin": "doublet", "⟨S²⟩_in_ωB97M-V": 0.77, "spins_relaxed": ["doublet", "quartet"], "starts_relaxed": {"by the learned potential": 30, "by DFT": 4}, "in_ωB97X-D3(BJ)": {"parts": [{"part": "Mo", "count": 1, "Hirshfeld_charge_e": 0.9, "Hirshfeld_spin": 1.03}, {"part": "NtBu", "count": 1, "distances_Å": {"Mo–N": 1.654}, "Hirshfeld_charge_e": 0.14, "Hirshfeld_spin": -0.09}, {"part": "Me", "count": 2, "distances_Å": {"Mo–C": 2.057}, "Hirshfeld_charge_e": -0.02, "Hirshfeld_spin": 0.03}], "angles_degrees": {"C–Mo–C": [109], "C–Mo–N": [101]}, "zero_point_energy_eV": 5.389, "atoms_Å": "Mo 0.000 0.000 0.000; C 2.332 0.298 -2.980; C 1.277 1.308 -2.518; C 1.901 2.661 -2.156; C 0.144 1.457 -3.540; N 0.681 0.767 -1.298; H 1.874 -0.678 -3.200; H 3.114 0.165 -2.217; H 2.808 0.670 -3.900; H 1.140 3.362 -1.785; H 2.360 3.096 -3.056; H 2.685 2.543 -1.393; H -0.323 0.485 -3.755; H 0.556 1.857 -4.478; H -0.627 2.154 -3.177; C -1.694 -0.777 -0.869; H -1.552 -1.309 -1.821; H -2.426 0.040 -1.019; H -2.092 -1.488 -0.116; C 1.357 -1.515 0.299; H 0.836 -2.233 0.965; H 1.705 -2.046 -0.598; H 2.233 -1.097 0.832"}}, {"species": "Mo(NtBu)Me2⁻", "spin": "doublet", "⟨S²⟩_in_ωB97M-V": 0.76, "spins_relaxed": ["doublet", "quartet"], "electronic_energies_of_other_low_spins_over_this_one_eV": {"quartet": {"ωB97M-V": 0.05, "PBE0-D3(BJ)": -0.05, "r²SCAN-D4": -0.04, "B2GP-PLYP-D3(BJ)": 0.21}}, "starts_relaxed": {"by the learned potential": 52, "by DFT": 5}, "in_ωB97X-D3(BJ)": {"parts": [{"part": "Mo", "count": 1, "Hirshfeld_charge_e": 0.24, "Hirshfeld_spin": 0.97}, {"part": "NtBu", "count": 1, "distances_Å": {"Mo–N": 1.725}, "Hirshfeld_charge_e": -0.49, "Hirshfeld_spin": -0.04}, {"part": "Me", "count": 2, "distances_Å": {"Mo–C": 2.169}, "Hirshfeld_charge_e": -0.37, "Hirshfeld_spin": 0.03}], "angles_degrees": {"C–Mo–C": [122], "C–Mo–N": [118, 121]}, "zero_point_energy_eV": 5.254, "atoms_Å": "Mo 0.000 0.000 0.000; C 0.588 2.485 -3.026; C 1.244 1.143 -2.664; C 2.745 1.353 -2.397; C 1.058 0.141 -3.817; N 0.615 0.621 -1.488; H 1.049 2.931 -3.926; H 0.690 3.186 -2.183; H -0.488 2.337 -3.209; H 3.268 1.751 -3.286; H 3.207 0.395 -2.108; H 2.877 2.056 -1.560; H 1.492 -0.831 -3.535; H -0.016 -0.013 -4.007; H 1.541 0.497 -4.746; C -2.060 -0.678 0.039; H -2.096 -1.749 0.330; H -2.630 -0.095 0.794; H -2.587 -0.578 -0.926; C 1.263 -0.089 1.770; H 0.827 0.522 2.589; H 2.288 0.283 1.590; H 1.349 -1.137 2.128"}}], "notes_on_the_results": {"doubts": ["The methods disagree on the spin of Mo(NtBu)Me2⁻: the quartet is lower in PBE0-D3(BJ) and r²SCAN-D4, by up to 0.05 eV. The relaxed Mo(NtBu)Me2⁻ is taken as the doublet in every method.", "The methods disagree on the spin of MoMe2⁻: the quartet is lower in ωB97M-V, by up to 0.02 eV. The relaxed MoMe2⁻ is taken as the sextet in every method.", "In the reference determinant of B2GP-PLYP-D3(BJ), Mo(NtBu)Me⁺ is a mixture of spins (⟨S²⟩ is 2.30, against 2.00 for a pure triplet), which makes B2GP-PLYP-D3(BJ) less sure.", "In the reference determinant of B2GP-PLYP-D3(BJ), Mo(NtBu)Me⁻ is a mixture of spins (⟨S²⟩ is 2.35, against 2.00 for a pure triplet), which makes B2GP-PLYP-D3(BJ) less sure.", "In the reference determinant of B2GP-PLYP-D3(BJ), Mo(NtBu)Me2⁺ at the neutral's structure is a mixture of spins (⟨S²⟩ is 0.98, against 0.75 for a pure doublet), which makes B2GP-PLYP-D3(BJ) less sure.", "In the reference determinant of B2GP-PLYP-D3(BJ), Mo(NtBu)Me2 at the anion's structure is a mixture of spins (⟨S²⟩ is 2.17, against 2.00 for a pure triplet), which makes B2GP-PLYP-D3(BJ) less sure."]}, "run_times": ["search over shapes, conformers and spins, with the learned potential OrbMol-v2, 4 runs (9 to 23 atoms): 23 to 108 s each on 4 vCPUs (AMD EPYC).", "ωB97X-D3(BJ) relaxations of a neutral species, with its vibrations, and its single points in four functionals and with spin–orbit coupling, and its ions at that structure, its Hartree–Fock orbitals and its dipole in small fields, in PySCF, 2 runs (19 to 23 atoms): 2,352 to 2,974 s each on 8 vCPUs (AMD EPYC, Intel Xeon).", "search over the ions' shapes, conformers and spins, with the learned potential OrbMol-v2, 5 runs (4 to 23 atoms): 24 to 193 s each on 4 vCPUs (AMD EPYC, Intel Xeon).", "ωB97X-D3(BJ) relaxations of a cation, with its vibrations, and its single points in four functionals and with spin–orbit coupling, in PySCF, 2 runs (19 to 23 atoms): 1,755 to 2,032 s each on 8 vCPUs (AMD EPYC, Intel Xeon).", "ωB97X-D3(BJ) relaxations of an anion, with its vibrations, and its single points in four functionals and with spin–orbit coupling, in PySCF, 2 runs (19 to 23 atoms): 2,649 to 3,832 s each on 8 vCPUs (AMD EPYC).", "ωB97X-D3(BJ) relaxations of a neutral species, with its vibrations, and its single points in four functionals and with spin–orbit coupling, and its ions at that structure, its Hartree–Fock orbitals and its dipole in small fields, in PySCF, 3 runs (4 to 14 atoms): 35 to 789 s each on 4 vCPUs (AMD EPYC).", "ωB97X-D3(BJ) relaxations of a cation, with its vibrations, and its single points in four functionals and with spin–orbit coupling, in PySCF, 3 runs (4 to 14 atoms): 17 to 588 s each on 4 vCPUs (AMD EPYC, Intel Xeon).", "ωB97X-D3(BJ) relaxations of an anion, with its vibrations, and its single points in four functionals and with spin–orbit coupling, in PySCF, 3 runs (4 to 14 atoms): 29 to 821 s each on 4 vCPUs (AMD EPYC, Intel Xeon)."]}